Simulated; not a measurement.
{"formula": "YCoH4", "space_group": "Cmcm", "property": "Bader charges", "method": {"name": "r²SCAN, with Bader's analysis of the density", "program": "our DFT code", "known_error": "In our tests on over 100 crystals, our DFT code's and VASP's mean charges of an element differed by 0.01 e in the median, and by about 0.3 e at most, in perchlorates, where our DFT code's match a calculation with all the electrons."}, "notes": ["Sites are numbered by element in the order of the structure's list, and are given only where an element's atoms differ by 0.05 e or more.", "A Bader charge is not an oxidation state: in a salt it's usually smaller, and in an alloy it also counts how the atoms share the space.", "Our own script averages the atoms' charges, and gives any maximum of the density on a bond between two like atoms of a non-metal or metalloid to those atoms.", "The remaining notes are on the crystal's structure and ground state.", "A non-collinear magnetic order, of which none was calculated, may be lower.", "r²SCAN can choose the wrong magnetic order, or give one to a crystal that really has none."], "caution": "The crystal's structure or ground state is in some doubt; see the notes after the results.", "values": {"mean_charges_e": {"Y": 1.93, "Co": 0.23, "H": -0.54}, "charges_of_unlike_sites_e": {"H1": -0.49, "H2": -0.52, "H3": -0.58}, "mean_basin_volumes_Å3": {"Y": 13.7, "Co": 11.7, "H": 6.0}}, "structure": {"cell": {"a": 3.582, "b": 11.611, "c": 4.742}, "sites": [["Y", "4c", 0, 0.3663, 0.25], ["Co", "4c", 0, 0.0965, 0.25], ["H", "4a", 0, 0, 0], ["H", "4c", 0, 0.5918, 0.25], ["H", "8f", 0, 0.193, 0.0007]], "relaxed_in": "r²SCAN", "starting_structure": "a calculated one from the Alexandria database"}, "ground_state": {"method": "r²SCAN", "program": "our DFT code", "energy_above_hull_meV_per_atom": 0, "magnetic_order": "antiferromagnetic"}, "notes_on_the_results": {"notes": ["The remaining notes are on the crystal's structure and ground state.", "Calculated moments can open a gap as narrow as this crystal's in one that is really a metal, as r²SCAN's do in TaSe₂, though a real gap may also be wider."]}, "run_times": {"this_property": ["Our DFT code, r²SCAN single point with Bader charges (24 atoms, 200 k-points, spin-polarised): 39 s on 16 vCPUs (Intel Xeon)."]}}